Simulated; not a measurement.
{"formula": "NaTl2GdF6", "space_group": "I4/m", "property": "orbital make-up of the electronic states", "method": {"name": "r²SCAN, with Löwdin's projections of the states", "program": "our DFT code", "known_error": "In our tests on 61 crystals, our DFT code and VASP agreed within 0.05 eV on a centre and 1 point on a share nine times in ten, but another choice of orbitals often changes a share by 10 to 60% of itself, and typically moves a centre by 0.1 eV, or by 0.3 for an early metal's d and 0.7 for a metal's p."}, "notes": ["Our DFT code projects the states on free atoms' orbitals, made orthogonal by Löwdin's method, and our own script averages over energy, so counts and shares are approximate.", "A shell's centre is the mean energy of the middle 80% of its filled states, over all its element's atoms, and its marks are the means around their 10% and 90% points. Its count includes its share of the bonds, so a formally empty shell has one too.", "What a shell has below the lowest energy that is counted, as in the 2s bands of N, O and F, is left out, so its count can be short.", "r²SCAN puts Gd's filled 4f states about 3 eV too high, and its empty ones too low.", "Energies are from the valence-band top, and states are counted down to −12 eV, or −17 for Tl 6s. A shell may have gaps between its marks, so its centre is a mean and needn't be a level. Weight in a distant band can pull a mark far out, and the centre too.", "The shares of the highest filled and the lowest empty state are means over any states that are degenerate with them. Those within 0.3 eV can differ, since a flatter band nearby can outweigh that state.", "The rest of the states lies in shells that aren't named, such as most elements' outer s, or in no orbital, as between the atoms. Most metals' empty p shells aren't projected on, so their neighbours' counts and shares take in part of that weight.", "The d shell of Gd is wide enough to take in part of the neighbours' states, so its weight in the filled states can be too high.", "These states are calculated without spin–orbit coupling, which would split Gd 4f and Tl 6p.", "The remaining notes are on the crystal's structure and ground state.", "Without spin–orbit coupling, the gap in r²SCAN of a halide of Tl or Pb is typically about 10% too narrow.", "With spin–orbit coupling a gap in r²SCAN is usually too narrow, so it needn't be nearer the real one than the gap without.", "r²SCAN can choose the wrong magnetic order, or give one to a crystal that really has none."], "caution": "The crystal's structure or ground state is in some doubt; see the notes after the results.", "values": {"filled_shells": {"Tl 6s": {"electrons_per_atom": 1.9, "centre_eV": -1.84, "lower_mark_eV": -3.8, "upper_mark_eV": -0.1}, "Tl 6p": {"electrons_per_atom": 0.4, "centre_eV": -2.41, "lower_mark_eV": -3.3, "upper_mark_eV": -1.5}, "Gd 5d": {"electrons_per_atom": 1.0, "centre_eV": -2.9, "lower_mark_eV": -3.8, "upper_mark_eV": -2.1}, "Gd 4f": {"electrons_per_atom": 7.1, "centre_eV": -1.2, "lower_mark_eV": -2.2, "upper_mark_eV": -0.6}, "F 2p": {"electrons_per_atom": 5.6, "centre_eV": -2.05, "lower_mark_eV": -3.1, "upper_mark_eV": -1.0}}, "shares_within_0.3_eV_of_the_valence_band_top_percent": {"F 2p": 48, "Tl 6s": 47, "Gd 4f": 3, "the rest": 1}, "shares_within_0.3_eV_of_the_conduction_band_bottom_percent": {"Tl 6p": 80, "F 2p": 4, "Gd 5d": 3, "the rest": 13}, "shares_of_the_highest_filled_state_percent": {"F 2p": 55, "Tl 6s": 41, "Gd 4f": 3, "the rest": 1}, "shares_of_the_lowest_empty_state_percent": {"Tl 6p": 80, "Gd 5d": 4, "F 2p": 3, "the rest": 14}, "other_spins_edge_below_the_valence_band_top_eV": 0.01, "other_spins_edge_above_the_conduction_band_bottom_eV": 0.04, "top_and_bottom_have_opposite_spins": false}, "structure": {"cell": {"a": 6.219, "c": 9.008}, "sites": [["Na", "2a", 0, 0, 0], ["Tl", "4d", 0, 0.5, 0.25], ["Gd", "2b", 0, 0, 0.5], ["F", "4e", 0, 0, 0.254], ["F", "8h", 0.2013, 0.3059, 0]], "relaxed_in": "r²SCAN", "starting_structure": "a calculated one, made by putting other elements into a structure from the Materials Project or the Crystallography Open Database and relaxing it with the learned potential PET-OMat"}, "ground_state": {"method": "r²SCAN", "program": "our DFT code", "energy_above_hull_meV_per_atom": 58, "magnetic_order": "ferromagnetic", "kind_of_order_is_decided_in_this_method": false}, "notes_on_the_results": {"notes": ["The remaining notes are on the crystal's structure and ground state.", "The magnetic order is undecided, since the lowest states are too close to rank with confidence."]}, "run_times": {"this_property": ["Our DFT code, r²SCAN single point with density of states (10 atoms, 6×6×6 k-mesh, 12×12×12 k-mesh for the density of states, spin-polarised): 55 s on 16 vCPUs (Intel Xeon)."]}}